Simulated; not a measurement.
{"material": "amorphous SiO₂/largely crystalline HfO₂ with an oxide layer of 50% Al and 50% Sc", "family": "dipole layers between amorphous silica and largely crystalline hafnia", "design": {"dopant": "Sc", "codopant": "Al", "share": 50}, "added_cations_1e14_per_cm2": {"Al": 3.63, "Sc": 3.63}, "method": "Learned potentials made this structure. NEP89 quenched the two films, and PET-MAD relaxed them, and then, with every mass set to 25 u, melted the middle of the stack at 5000 K, held it at 3200 K for 4.5 ps, cooled it to 1400 K in 9 ps and then to 100 K, and relaxed it. r²SCAN at 500 eV (PAW, Γ point, dipole correction) then relaxed it for up to 12 steps, towards 0.12 eV/Å. Atoms tagged 0 stayed where the potentials put them, and those tagged 2 moved as one body. The undoped stacks' and crystalline oxides' values were calculated beforehand in the DFT code, with the same PAW files. A threshold shift is the vacuum step of a blank, which is the same stack with a layer of HfO₂, less this stack's.", "check_against_measurements": "This method missed its check: for six elements, differences between mean shifts were 0.32 V off, where 0.25 was allowed and predicting no change gives 0.44. That supports a large change's direction, and not its size. The other quantities are unchecked. Measured with Al alone, in other stacks: +40 mV for each 10¹⁴/cm² (Suarez-Segovia et al., IEEE Electron Device Letters), and +0.12 V for 0.56 nm of its oxide (Zheng et al., IEEE Transactions on Electron Devices, 2022). Measured with Sc alone, in other stacks: −0.05 V for a whole film of its oxide, with fixed charge taken out (Adachi et al., ECS Transactions 11(4), 157, 2007).", "limits": "There is no silicon channel, gate metal or fixed charge, and the layer was put at the interface by hand. The potentials have no explicit long-range electrostatics. PET-MAD's energies favour large dipoles more than r²SCAN's do, so it probably exaggerates differences between layers. The slab's free faces can set its gap. The melt's height is fixed by an assumed volume for each oxide, which the added thickness mostly repeats.", "note": "This is one small glass. Its step scatters from glass to glass by 0.6 to 1.2 V, depending on the layer, so only the mean of many is a prediction. A state's shares are as the DFT code divides it among the atoms, and another division would give other shares.", "zero_of_the_shifts": "The blank only adds HfO₂ to HfO₂, which should shift nothing, yet its vacuum step lies 0.26 ± 0.05 V from that of the stack with no layer, for an unknown cause. So the zero of these shifts is unsure by about that much, and those from the blank were mostly more negative than the measured ones. This layer's mean shift is negative from the blank and positive from the stack with no layer, so the calculation doesn't show which way it moves a threshold.", "threshold_shift_of_all_cells_V": {"mean": -0.108, "standard_error": 0.071, "cells": 127, "mean_from_the_stack_with_no_layer": 0.156}, "r2SCAN": {"vacuum_step_hafnia_less_silica_eV": -2.141, "slab_gap_eV": 3.696, "highest_filled_state_shares": {"O": 0.96, "Si": 0.03, "Hf": 0.0, "Sc": 0.0, "Al": 0.01}, "lowest_empty_state_shares": {"O": 0.39, "Si": 0.0, "Hf": 0.6, "Sc": 0.0, "Al": 0.0}, "threshold_shift_V": 0.287, "largest_force_left_eV_per_angstrom": 0.04, "dopants": {"Al": {"effective_coordination_number": 4.01, "oxygen_bond_angstrom": 1.784, "share_of_its_oxygens_on_Si": 0.4, "share_of_its_oxygens_on_Hf": 0.47}, "Sc": {"effective_coordination_number": 4.89, "oxygen_bond_angstrom": 2.085, "share_of_its_oxygens_on_Si": 0.44, "share_of_its_oxygens_on_Hf": 0.62}}, "Si_O_Si_bridges": 40, "oxygens_on_one_Si": 17, "O_O_bonds": 0}, "structure_from_the_learned_potentials": {"cell_angstrom": [10.5, 10.5, 29.0], "elements": "O O O O O O O O O O Si O O Si O Si O Si Si Si O O Si O Si Si O O O O O O O O O Si Si Si Si O O O O Si Si Si Si O O O O O O Si O Si Si Si O Si Si O O O Si O O O O O O O Hf O O Hf O O O Hf Hf O Hf O Hf Hf Hf Hf O Hf O O Hf O O O Hf Hf Hf O O O O O O O O O O O O Hf Hf O Hf Hf O O O Hf O O Hf O O O O O Hf O O O O O O Hf O O Hf O O O O Hf Sc O O Al Sc O O O O O Sc O O Al O Al Sc Al O O", "tags": "00000010100110011001011100111000000101111111001101010010101110101011111111121122221111221121212211222221111222121122121111112121212212212211222211111111111111111111", "positions_angstrom": [[5.554, 1.892, 6.42], [6.562, 4.452, 5.912], [10.26, 9.547, 7.857], [0.335, 1.472, 8.976], [4.855, 10.169, 7.784], [3.696, 0.195, 5.444], [8.938, 2.126, 11.82], [0.95, 10.071, 5.53], [10.346, 9.875, 17.71], [6.982, 8.707, 7.885], [5.445, 3.518, 6.714], [3.276, 0.549, 17.336], [4.754, 0.89, 11.299], [2.313, 3.588, 6.348], [0.058, 5.784, 8.123], [3.334, 7.846, 9.714], [1.376, 5.97, 12.499], [0.138, 5.9, 6.508], [1.889, 1.726, 8.58], [4.176, 9.847, 16.618], [4.656, 7.613, 8.689], [1.944, 7.433, 8.968], [1.371, 7.153, 13.649], [8.026, 3.803, 9.913], [2.177, 0.62, 5.904], [10.296, 10.442, 9.186], [9.701, 4.648, 11.88], [2.208, 0.465, 12.079], [7.271, 4.147, 12.483], [8.821, 9.131, 5.827], [3.919, 3.954, 6.256], [5.776, 3.847, 8.304], [0.394, 7.495, 6.158], [2.238, 0.575, 7.512], [6.264, 9.827, 5.644], [5.824, 10.201, 11.439], [7.304, 8.705, 6.272], [3.244, 0.439, 10.874], [0.853, 6.299, 9.426], [9.981, 7.113, 13.353], [8.849, 0.209, 9.957], [6.204, 5.499, 10.358], [3.38, 9.419, 10.156], [2.584, 5.496, 11.457], [7.601, 5.665, 6.354], [6.919, 4.729, 9.108], [8.688, 0.525, 11.541], [4.114, 9.589, 15.043], [7.612, 5.646, 7.976], [3.425, 6.847, 11.002], [9.173, 5.46, 5.907], [1.09, 1.45, 16.099], [2.057, 3.175, 7.895], [10.387, 9.056, 6.314], [0.669, 9.682, 10.298], [5.102, 0.3, 6.3], [6.69, 5.723, 11.892], [5.566, 8.991, 8.65], [1.718, 5.099, 10.132], [10.263, 0.574, 16.503], [8.537, 3.621, 11.444], [7.103, 7.134, 5.817], [5.148, 9.082, 12.336], [1.957, 2.213, 5.481], [9.662, 6.296, 11.938], [1.336, 4.87, 5.998], [6.15, 9.511, 10.038], [8.031, 6.623, 11.865], [3.482, 4.428, 12.222], [10.282, 6.855, 10.535], [2.885, 1.588, 9.802], [7.199, 0.227, 12.101], [3.007, 6.534, 16.162], [3.496, 8.461, 17.236], [8.42, 7.096, 19.854], [1.36, 7.248, 22.024], [4.621, 9.755, 19.44], [4.926, 4.492, 19.838], [8.36, 5.882, 23.5], [10.11, 4.583, 23.129], [4.862, 1.999, 22.027], [4.862, 5.88, 23.496], [10.126, 5.529, 19.426], [8.412, 1.858, 19.844], [2.837, 2.521, 16.361], [4.916, 8.114, 13.944], [6.608, 9.832, 23.126], [6.613, 4.586, 23.127], [3.062, 6.128, 18.097], [6.318, 0.275, 19.349], [6.608, 8.359, 21.734], [9.703, 4.456, 17.547], [1.359, 1.997, 22.028], [1.608, 6.884, 19.973], [1.359, 8.688, 23.549], [8.358, 0.63, 23.503], [3.185, 8.071, 19.228], [9.964, 0.585, 19.369], [10.108, 9.834, 23.127], [3.111, 3.109, 21.743], [10.11, 3.109, 21.741], [8.357, 8.689, 23.546], [4.863, 3.439, 23.553], [6.42, 1.911, 17.986], [8.106, 9.82, 19.126], [5.75, 10.295, 16.939], [1.116, 4.251, 19.623], [4.856, 0.63, 23.499], [10.11, 8.359, 21.737], [3.11, 8.36, 21.737], [8.3, 4.55, 19.683], [8.359, 7.247, 22.022], [2.907, 4.956, 19.673], [4.893, 6.74, 15.652], [4.859, 7.248, 22.022], [3.111, 4.583, 23.129], [1.201, 1.604, 19.815], [1.361, 5.878, 23.497], [1.944, 9.6, 19.476], [6.564, 5.837, 19.39], [8.828, 7.632, 16.008], [5.562, 6.261, 12.871], [8.721, 8.154, 18.036], [10.286, 6.91, 17.967], [8.361, 3.44, 23.554], [6.886, 8.141, 14.464], [10.107, 5.83, 21.541], [8.432, 5.06, 15.11], [8.36, 1.997, 22.029], [4.878, 1.786, 19.905], [1.359, 3.437, 23.556], [3.102, 0.581, 21.542], [6.473, 4.334, 17.908], [3.11, 5.832, 21.543], [10.106, 0.581, 21.544], [2.993, 0.742, 19.385], [4.86, 8.688, 23.55], [6.607, 0.582, 21.543], [8.24, 3.223, 18.16], [3.421, 3.118, 18.198], [1.357, 0.629, 23.501], [6.612, 5.831, 21.539], [6.613, 3.11, 21.74], [3.108, 9.835, 23.127], [4.254, 4.958, 13.958], [7.417, 2.282, 15.415], [9.476, 1.616, 17.57], [0.888, 9.842, 12.03], [8.818, 8.808, 14.269], [3.117, 6.915, 13.996], [7.004, 7.036, 17.736], [2.916, 4.507, 15.642], [9.426, 10.364, 15.337], [1.112, 6.771, 15.289], [9.934, 5.921, 16.118], [1.424, 8.677, 13.196], [5.915, 4.571, 14.876], [7.377, 3.776, 14.519], [9.658, 10.128, 12.504], [5.197, 3.184, 18.685], [6.895, 6.436, 15.724], [6.099, 1.479, 16.217], [4.55, 2.063, 15.624], [4.878, 7.104, 19.926]]}, "structure_after_r2SCAN": {"cell_angstrom": [10.5, 10.5, 29.0], "elements": "O O O O O O O O O O Si O O Si O Si O Si Si Si O O Si O Si Si O O O O O O O O O Si Si Si Si O O O O Si Si Si Si O O O O O O Si O Si Si Si O Si Si O O O Si O O O O O O O Hf O O Hf O O O Hf Hf O Hf O Hf Hf Hf Hf O Hf O O Hf O O O Hf Hf Hf O O O O O O O O O O O O Hf Hf O Hf Hf O O O Hf O O Hf O O O O O Hf O O O O O O Hf O O Hf O O O O Hf Sc O O Al Sc O O O O O Sc O O Al O Al Sc Al O O", "tags": "00000010100110011001011100111000000101111111001101010010101110101011111111121122221111221121212211222221111222121122121111112121212212212211222211111111111111111111", "positions_angstrom": [[5.554, 1.892, 6.42], [6.562, 4.452, 5.912], [10.26, 9.547, 7.857], [0.335, 1.472, 8.976], [4.855, 10.169, 7.784], [3.696, 0.195, 5.444], [8.976, 2.06, 11.79], [0.95, 10.071, 5.53], [10.46, 9.726, 17.612], [6.982, 8.707, 7.885], [5.445, 3.518, 6.714], [3.375, 0.396, 17.254], [4.737, 0.859, 11.35], [2.313, 3.588, 6.348], [0.058, 5.784, 8.123], [3.342, 7.84, 9.709], [1.431, 5.856, 12.459], [0.138, 5.9, 6.508], [1.889, 1.726, 8.58], [4.259, 9.698, 16.53], [4.656, 7.613, 8.689], [1.958, 7.432, 8.956], [1.433, 7.052, 13.593], [8.034, 3.772, 9.878], [2.177, 0.62, 5.904], [10.296, 10.442, 9.186], [9.76, 4.559, 11.817], [2.202, 0.438, 12.107], [7.323, 4.069, 12.433], [8.821, 9.131, 5.827], [3.919, 3.954, 6.256], [5.776, 3.847, 8.304], [0.394, 7.495, 6.158], [2.238, 0.575, 7.512], [6.264, 9.827, 5.644], [5.824, 10.184, 11.431], [7.304, 8.705, 6.272], [3.229, 0.422, 10.891], [0.889, 6.281, 9.402], [10.055, 6.986, 13.342], [8.841, 0.167, 9.945], [6.233, 5.497, 10.361], [3.381, 9.405, 10.178], [2.64, 5.443, 11.39], [7.601, 5.665, 6.354], [6.919, 4.729, 9.108], [8.696, 0.461, 11.529], [4.179, 9.471, 14.957], [7.612, 5.646, 7.976], [3.443, 6.829, 10.988], [9.173, 5.46, 5.907], [1.188, 1.289, 16.01], [2.057, 3.175, 7.895], [10.387, 9.056, 6.314], [0.685, 9.69, 10.288], [5.102, 0.3, 6.3], [6.762, 5.645, 11.881], [5.566, 8.991, 8.65], [1.766, 5.068, 10.068], [10.362, 0.419, 16.411], [8.58, 3.549, 11.385], [7.103, 7.134, 5.817], [5.201, 9.004, 12.286], [1.957, 2.213, 5.481], [9.729, 6.2, 11.913], [1.336, 4.87, 5.998], [6.163, 9.544, 10.017], [8.1, 6.543, 11.877], [3.567, 4.371, 12.111], [10.336, 6.817, 10.538], [2.872, 1.568, 9.815], [7.203, 0.204, 12.097], [3.08, 6.38, 16.077], [3.592, 8.309, 17.144], [8.521, 6.921, 19.756], [1.463, 7.057, 21.919], [4.721, 9.576, 19.347], [5.029, 4.302, 19.747], [8.463, 5.691, 23.395], [10.213, 4.392, 23.024], [4.965, 1.808, 21.922], [4.965, 5.688, 23.392], [10.226, 5.36, 19.312], [8.51, 1.687, 19.746], [2.937, 2.366, 16.243], [4.973, 7.993, 13.859], [6.711, 9.64, 23.021], [6.716, 4.395, 23.022], [3.168, 5.965, 18.002], [6.408, 0.099, 19.226], [6.712, 8.168, 21.63], [9.799, 4.301, 17.443], [1.462, 1.806, 21.924], [1.708, 6.703, 19.868], [1.462, 8.497, 23.444], [8.461, 0.438, 23.399], [3.293, 7.895, 19.128], [10.056, 0.417, 19.263], [10.211, 9.642, 23.022], [3.214, 2.917, 21.638], [10.213, 2.918, 21.636], [8.46, 8.497, 23.442], [4.966, 3.248, 23.449], [6.519, 1.743, 17.882], [8.2, 9.65, 19.023], [5.839, 10.13, 16.856], [1.212, 4.082, 19.533], [4.96, 0.438, 23.394], [10.213, 8.167, 21.632], [3.213, 8.169, 21.632], [8.4, 4.374, 19.583], [8.462, 7.056, 21.917], [3.009, 4.773, 19.559], [4.954, 6.58, 15.552], [4.962, 7.056, 21.918], [3.214, 4.392, 23.024], [1.303, 1.424, 19.718], [1.464, 5.687, 23.393], [2.052, 9.417, 19.374], [6.658, 5.647, 19.287], [8.884, 7.483, 15.921], [5.633, 6.16, 12.867], [8.794, 7.978, 17.94], [10.368, 6.754, 17.86], [8.464, 3.249, 23.449], [6.937, 8.035, 14.403], [10.21, 5.639, 21.437], [8.486, 4.921, 15.025], [8.463, 1.805, 21.924], [4.98, 1.613, 19.794], [1.462, 3.246, 23.452], [3.206, 0.39, 21.438], [6.564, 4.159, 17.811], [3.213, 5.641, 21.438], [10.209, 0.39, 21.439], [3.083, 0.563, 19.289], [4.963, 8.496, 23.445], [6.71, 0.39, 21.438], [8.339, 3.06, 18.059], [3.514, 2.963, 18.093], [1.46, 0.437, 23.396], [6.715, 5.64, 21.434], [6.716, 2.919, 21.635], [3.212, 9.643, 23.022], [4.321, 4.815, 13.879], [7.512, 2.133, 15.324], [9.574, 1.46, 17.475], [0.905, 9.786, 12.017], [8.862, 8.678, 14.196], [3.172, 6.805, 13.926], [7.089, 6.853, 17.646], [2.996, 4.352, 15.546], [9.487, 10.223, 15.268], [1.192, 6.656, 15.231], [10.004, 5.78, 16.003], [1.462, 8.576, 13.13], [5.976, 4.412, 14.81], [7.44, 3.632, 14.448], [9.66, 10.039, 12.477], [5.288, 3.01, 18.574], [6.951, 6.292, 15.623], [6.198, 1.315, 16.118], [4.653, 1.902, 15.536], [4.984, 6.918, 19.827]]}, "run_times": ["melt and quench of 2 cells with the learned potential PET-MAD, 64 runs (164 atoms): 2,060 to 5,225 s each on 4 vCPUs (AMD EPYC, Intel Xeon).", "r²SCAN relaxation, 128 runs (164 atoms): 98 to 963 s each on 16 vCPUs (AMD EPYC, Intel Xeon).", "HSE06 single point, 4 runs (164 atoms): 377 to 1,376 s each on 16 vCPUs (AMD EPYC, Intel Xeon)."]}